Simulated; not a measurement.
{"formula": "Sc5Pd2As", "space_group": "I4/mcm", "property": "relaxed structure and formation energy", "method": {"name": "r²SCAN", "program": "dft", "known_error": "On alloys and other crystals with few anions or none in our tests, it missed measured formation enthalpies by 0.05 eV per atom and volumes by 1.5% on average. Its competing phases and elements may have used any of our builds. Put on one zero, their energies agreed within 0.13 meV per atom in nine of ten, but about one magnetic run in fifty ended in another state."}, "notes": ["The hull is built from a list of measured and predicted phases of these elements, in the same method. Most of those were relaxed by a learned potential and then loosely by DFT, which in a few left the potential's cell as it was.", "In our tests the cohesive energies of 22 transition metals missed by 0.4 eV per atom on average, and a compound carries its elements' errors in proportion.", "The states at the Fermi level are averaged over about 0.1 eV.", "A label such as Sc1 counts that element's sites, in the structure's order.", "The formation energy is relative to hcp Sc (ferromagnetic in r²SCAN, unlike the real metal; the moments lower that metal by about 40 meV per Sc atom), fcc Pd (ferromagnetic in r²SCAN, unlike the real metal; the moments lower that metal by about 10 meV per Pd atom) and black As (not its usual form).", "Our list of phases has no other structure of this formula, so none was compared."], "structure": {"cell": {"a": 6.856, "c": 13.599}, "sites": [["Sc", "4c", 0, 0, 0], ["Sc", "16l", 0.1599, 0.6599, 0.1515], ["Pd", "8h", 0.3603, 0.8603, 0], ["As", "4a", 0, 0, 0.25]], "relaxed_in": "r²SCAN", "before_relaxation": {"source": "a guess, made by putting other elements into a structure that a learned potential had relaxed, and scaling its cell", "space_group": "I4/mcm", "cell": {"a": 7.124, "c": 12.554}, "sites": [["Sc", "4c", 0, 0, 0], ["Sc", "16l", 0.1534, 0.6534, 0.1417], ["Pd", "8h", 0.3613, 0.8613, 0], ["As", "4a", 0, 0, 0.25]]}}, "values": {"formation_energy_eV_per_atom": -0.838, "energy_above_hull_meV_per_atom": 62, "cohesive_energy_eV_per_atom": 4.74, "band_gap_eV": 0.0, "states_at_fermi_level_per_eV_per_atom": 0.71, "unenhanced_sommerfeld_coefficient_mJ_per_K2_per_mol_of_atoms": 1.66, "density_g_per_cm3": 5.33, "volume_Å3_per_atom": 19.97, "magnetic_order": "none", "dimensions_of_bonding": 3, "is_polar": false, "nearest_neighbours_Å": {"Sc–Pd": 2.65, "Sc–As": 2.9}, "neighbours": {"Sc1": "4 Pd at 2.65 Å, 8 Sc at 3.30 Å and 2 As at 3.40 Å", "Sc2": "3 Pd (1 at 2.83 and 2 at 2.91 Å), 2 As at 2.90 Å and 10 Sc at 3.10 to 3.64 Å", "Pd": "8 Sc (2 at 2.65, 2 at 2.83 and 4 at 2.91 Å) and 1 Pd at 2.71 Å", "As": "10 Sc (8 at 2.90 and 2 at 3.40 Å)"}, "lowest_mixture_of_other_formulas": [{"formula": "Sc2Pd", "space_group": "Fd-3m", "share_of_atoms": 0.562, "formation_energy_eV_per_atom": -0.662, "structure_is_from": "the Materials Project"}, {"formula": "Sc3As2", "space_group": "Pnma", "share_of_atoms": 0.312, "formation_energy_eV_per_atom": -1.324, "structure_is_from": "the Materials Project"}, {"formula": "ScPd", "space_group": "Pm-3m", "share_of_atoms": 0.125, "formation_energy_eV_per_atom": -0.908, "structure_is_from": "the Materials Project"}], "energy_above_that_mixture_meV_per_atom": 62}, "notes_on_the_results": {"notes": ["DFT reaches this structure both by itself and after a learned potential has taken the relaxation's first steps. No distortion of lower symmetry was looked for, except any that an order of spins or orbitals brings, so the crystal may be unstable against one.", "No lower state came from starting with parallel or opposed spins."]}, "run_times": {"relaxation_and_ground_state": ["The learned potential PET-MAD, first guess at the structure, which DFT may not use (16 atoms): 10 s on 4 vCPUs (AMD EPYC).", "r²SCAN single point, 9 runs (16 atoms): from 24 s (32 k-points, spin-polarised) to 67 s (288 k-points) on 4 vCPUs (Intel Xeon), summing to 4.9 min.", "r²SCAN single point, 4 runs (spin-polarised, light settings): from 13 s (16 atoms, 5×5×5 k-mesh) to 20 s (32 atoms, 64 k-points) on 16 vCPUs (AMD EPYC), summing to 65 s.", "r²SCAN relaxation, 3 runs (16 atoms): from 4 s (75 k-points, 2 steps) to 15 s (147 k-points, 6 steps) on 16 vCPUs (AMD EPYC), summing to 27 s.", "r²SCAN single point with band energies (16 atoms, 147 k-points, bands at 90 k-points): 9 s on 16 vCPUs (AMD EPYC).", "Together these used 47 vCPU-minutes."]}}